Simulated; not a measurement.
{"formula": "RbIn2UBr6", "space_group": "R3", "property": "refractive index and optical absorption", "method": {"name": "r²SCAN+U by independent particles, moved to HSE06's gap, without excitons, local fields, phonons or spin–orbit coupling", "program": "dft", "known_error": "We have no test on magnets, and in our tests on 54 other crystals with direct gaps over 1.2 eV, it missed the refractive index measured below the gap by 3% on average."}, "notes": ["In a magnet one shift for all transitions is crude, and those within an ion's own shell, which colour many such crystals, are missing. With uranium, spin–orbit coupling could lower the edge by anything from almost nothing to about 1.2 eV, and no value from this spectrum is corrected for that. If p, d or f levels of uranium form a band edge, spin–orbit coupling mixes them, which can brighten a weak or forbidden transition, though not one that parity forbids. r²SCAN+U misplaces the f levels of uranium, so the transitions from or to them are unreliable.", "Spin–orbit coupling, which is left out, splits a partly filled f shell, and may change the gap and this spectrum markedly.", "The onsets share the error of HSE06's gap. We have no test on such magnets, and in our tests on four magnetic dioxides of actinides HSE06 missed the measured gap by 0.3 eV on average.", "Coordinates of k are in the reciprocal axes of the conventional cell.", "The remaining notes are on the crystal's structure and ground state.", "The ground state's moments on uranium are the spins alone, without the orbital moments that spin–orbit coupling brings. The real moments on uranium, and their order, may be quite different, or they may vanish.", "In our tests on UO₂, CeO₂ and CeF₃, the gap in r²SCAN+U was about 1 to 3 eV too narrow (against the measured gaps in Chen and Kaltsoyannis, J. Phys. Chem. C 126, 11426, 2022; Lukens et al., Chemical Science, 2023; and Itoh et al., Journal of Luminescence, 2009).", "With spin–orbit coupling a gap in r²SCAN+U is usually too narrow, so it needn't be nearer the real one than the gap without.", "r²SCAN+U can choose the wrong magnetic order, or give one to a crystal that really has none."], "caution": "The crystal's structure or ground state is in some doubt; see the notes after the results.", "structure": {"cell": {"a": 8.321, "c": 20.611}, "sites": [["Rb", "3a", 0, 0, 0], ["In", "3a", 0, 0, 0.2093], ["In", "3a", 0, 0, 0.7209], ["U", "3a", 0, 0, 0.5149], ["Br", "9b", 0.0606, 0.718, 0.1095], ["Br", "9b", 0.0699, 0.3915, 0.2747]], "relaxed_in": "r²SCAN+U (U = 1 eV on uranium)", "starting_structure": "a calculated one from the Alexandria database"}, "values": {"refractive_index_at_long_wavelengths": 1.89, "electronic_permittivity": 3.59, "refractive_index_at_589_nm": 1.98, "refractive_index_at_589_nm_by_polarisation": {"across c": 1.99, "along c": 1.96}, "birefringence_at_long_wavelengths": 0.019, "birefringence_at_589_nm": 0.023, "abbe_number": 13, "onset_of_direct_absorption_at_1_per_μm_eV": 3.0, "onset_above_band_gap_eV": 0.09, "onset_of_direct_absorption_at_10_per_μm_eV": 4.43, "direct_absorption_at_589_nm_per_μm": 0, "efficiency_of_an_ideal_solar_cell_0.5_μm_thick_by_direct_absorption_percent": 4.3}, "ground_state": {"method": "r²SCAN+U", "program": "dft", "energy_above_hull_meV_per_atom": 44, "magnetic_order": "ferromagnetic", "kind_of_order_is_decided_in_this_method": false}, "notes_on_the_results": {"notes": ["Every transition is moved up by 0.56 eV, which makes the least direct gap 2.99 eV, as in HSE06. The band gap in HSE06 is 2.91 eV, and without phonons nothing is absorbed between the two.", "The transition across r²SCAN+U's least direct gap, at a point near k = (0.5, −0.3, 0.8), is weak: its Kane energy 2|p|²/m is 0.07 eV, as a mean over polarisations (0.05 across c and 0.11 along c). That is summed over the 3 transitions within about 0.03 eV of the lowest. The first transition at that point whose mean Kane energy is 1 eV or more lies 1.47 eV higher.", "The polarisations' onsets lie close together: their spread, from where one reaches 1 per μm to where all do, is 0.02 eV.", "Up to 10 eV, the mean ε₂, smoothed by 0.1 eV, has peaks of 0.84 at 3.5 eV, 4.9 at 4.8 eV, 5.7 at 6.2 eV and 3.9 at 9.0 eV.", "Sunlight (AM1.5G) offers 2.4 mA/cm² above the band gap of 2.91 eV, of which a film 500 nm thick on a mirror, with no reflection at its front, absorbs 1.8 by direct transitions. With only the radiative loss of a perfect absorber with that gap, a film's efficiency would be 4.3%.", "The remaining notes are on the crystal's structure and ground state.", "The magnetic order is undecided, since the lowest states are too close to rank with confidence. The spins lie 8.3 Å or more apart and hardly couple, so they would be paramagnetic at all but the lowest temperatures."]}, "run_times": {"this_property": ["HSE06 single point with band energies, 2 runs (10 atoms, 16 k-points, bands at 3 k-points, spin-polarised): 4.4 to 4.8 min each on 16 vCPUs (Intel Xeon).", "PBEsol+U single point, 2 runs (10 atoms, 9 k-points, spin-polarised): 13 to 44 s each on 4 vCPUs (Intel Xeon).", "PBEsol+U search for the lowest filling of the orbitals (10 atoms, 9 k-points, spin-polarised, light settings): 34 s on 4 vCPUs (Intel Xeon).", "r²SCAN+U single point with independent-particle optics, 2 runs (10 atoms, 98 k-points, spin-polarised): 41 s (1 k-point for the optics, 35 empty bands) and 9.1 min (81 empty bands, k·p interpolation between the k-points) on 16 vCPUs (Intel Xeon).", "Together these used 5.2 vCPU-hours."]}}